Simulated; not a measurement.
{"formula": "Cs2Hg3S4", "space_group": "Ibam", "property": "an insulator's quasiparticle gap, as photoemission measures it", "method": {"name": "G₀W₀, starting from the crystal as relaxed in r²SCAN+rVV10", "program": "dft", "settings": {"start": "HSE06"}, "as_run": ["G₀W₀ from HSE06, by the DFT code, on the structure that r²SCAN+rVV10 relaxed in the DFT code, with the screening's full dependence on frequency and without spin–orbit coupling or phonons."], "by_quantity": ["band gap, least direct gap: G₀W₀ from HSE06"], "in_general": "One step of many-body perturbation theory corrects a starting functional's band edges for screened exchange and correlation. Excitons, phonons and spin–orbit coupling, which usually lower absorption edges, are left out. Started from r²SCAN it averaged 0.1 eV above 24 simple solids' measured gaps, and started from HSE06 0.3, scattering by 0.2. From r²SCAN, shallow filled d levels left gaps too narrow, by 1.4 eV in CuCl and 0.5 in ZnO, probably partly because our basis is incomplete. The DFT code calculates the quasiparticle levels. Our own scripts extrapolate them in plane waves and k-points, interpolate the corrections onto the crystal's denser bands, and for heavy atoms may estimate spin–orbit coupling from its effect in r²SCAN."}, "notes": ["G₀W₀ from HSE06, by the DFT code, on the structure that r²SCAN+rVV10 relaxed in the DFT code, with the screening's full dependence on frequency and without spin–orbit coupling or phonons."], "values": {"band_gap_by_G₀W₀_from_HSE06_in_eV": 3.52, "least_direct_gap_by_G₀W₀_from_HSE06_in_eV": 3.52, "excess_of_the_least_direct_gap_over_the_band_gap_by_G₀W₀_from_HSE06_in_eV": 0}, "structure": {"cell": {"a": 6.252, "b": 11.627, "c": 14.379}, "sites": [["Cs", "8j", 0.2407, 0.3799, 0], ["Hg", "4a", 0, 0, 0.25], ["Hg", "8g", 0, 0.3431, 0.25], ["S", "16k", 0.2215, 0.1326, 0.1414]], "relaxed_in": "r²SCAN+rVV10", "starting_structure": "a measured one from the Crystallography Open Database"}, "notes_on_the_results": {"notes": ["Band gap by G₀W₀: 3.52 eV, direct, at Γ. Other k-points, in another valley or along a flat band, lie so near an edge in energy that whether the gap is direct is too close to tell. Taken at face value, the valence band is 0.01 eV lower at a point near k = (0.26, 0, 0.11) than at Γ. Here k is in the reciprocal axes of the conventional cell.", "In HSE06, G₀W₀'s two edge states lie 2.90 eV apart. With bare exact exchange in place of HSE06's exchange and correlation they would lie 8.8 eV apart, so screening takes back 5.3 eV. The quasiparticles' weights Z are 0.78 at the top and 0.82 at the bottom.", "Convergence: 16 k-points, with the screening and the empty bands cut off at 100 eV, give an unconverged 3.45 eV. Extrapolating the mesh, from 4 and 16 points, changes that by −0.01 eV. Extrapolating the basis, by runs with harder PAW files and cutoffs of up to 260 eV on a coarser mesh, from r²SCAN, and by a remainder that is fitted to higher cutoffs in small cells, changes it by +0.08 eV. The numerical error is about ±0.05 eV, mostly from the basis.", "Spin–orbit coupling changes r²SCAN's gap by under 0.02 eV."], "on_the_method": {"caveats": ["The numerical error is about ±0.05 eV, mostly from the basis."], "uncertainty_of_the_calculation": {"band gap": "0.05 eV"}}}, "run_times": {"this_calculation": ["G₀W₀@HSE06 quasiparticle energies with their ground state (18 atoms, 4 k-points, 1,289 bands, 100 eV screening cutoff): 2.4 min on 4 vCPUs (AMD EPYC).", "G₀W₀@HSE06 quasiparticle energies with their ground state (18 atoms, 16 k-points, 1,289 bands, 100 eV screening cutoff): 43 s on 60 vCPUs (AMD EPYC).", "G₀W₀@r²SCAN quasiparticle energies with their ground state, 2 runs (18 atoms, 1 k-point): 25 s (1,289 bands, 100 eV screening cutoff) and 72 s (1,379 bands, 105 eV screening cutoff) on 4 vCPUs (AMD EPYC).", "G₀W₀@r²SCAN quasiparticle energies with their ground state (18 atoms, 1 k-point, 2,617 bands, 165 eV screening cutoff): 34 s on 16 vCPUs (AMD EPYC).", "G₀W₀@r²SCAN quasiparticle energies with their ground state (18 atoms, 1 k-point, 5,078 bands, 260 eV screening cutoff): 55 s on 60 vCPUs (AMD EPYC).", "r²SCAN+rVV10 single point with band energies (18 atoms, 24 k-points, bands at 3 k-points): 14 s on 4 vCPUs (AMD EPYC).", "r²SCAN single point, 2 runs (18 atoms): 14 s (24 k-points) and 23 s (80 k-points) on 4 vCPUs (AMD EPYC).", "r²SCAN single point with band energies, 2 runs (18 atoms, 24 k-points): 8 s (bands at 59 k-points) and 9 s (bands at 19 k-points) on 16 vCPUs (AMD EPYC).", "r²SCAN single point with band energies (18 atoms, 24 k-points, bands at 1 k-point): 9 s on 4 vCPUs (AMD EPYC).", "r²SCAN+SOC single point with band energies (18 atoms, 24 k-points, with a search for the band edges over many further k-points): 27 s on 16 vCPUs (Intel Xeon).", "Together these used 2.3 vCPU-hours."]}}